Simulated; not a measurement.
{"formula": "V8Ge2C3N3", "space_group": "P-3m1", "property": "magnetic ground state among collinear orders", "method": {"name": "r²SCAN", "program": "dft", "known_error": "On metals of V to Ni other than oxides and halides in our tests, it told rightly whether a magnet has a net moment or is an antiferromagnet in 82 of 96, made strong magnets' net moments 14% too large on average, and gave moments to 13 of 22 that have no magnetic order. Its competing phases and elements may have used any of our builds. Put on one zero, their energies agreed within 0.13 meV per atom in nine of ten, but about one magnetic run in fifty ended in another state."}, "notes": ["The moments are spins alone, and a site's is that within a sphere whose radius is about 0.4 of its atom's shortest bond.", "A label such as V1 counts that element's sites, in the structure's order.", "Plain r²SCAN's moments in the antiferromagnetic metals that we tested were about right where the measured ones are large, but 1 to 2 μB too high where those are about 2 μB or less. Plain r²SCAN also gives moments, small or large, to many metals that have no magnetic order."], "caution": "Some of these results are doubtful; see the notes after them.", "values": {"magnetic_order": "antiferromagnetic", "kind_of_order_is_decided_in_this_method": true, "net_moment_μB_per_formula_unit": 0.0, "site_moments_μB": {"V1": [0.46, -0.46], "V2": [1.2, -1.2], "V3": [0.15, -0.15], "V4": [1.25, -1.25], "Ge": [0.04, -0.04]}, "list_of_orders": [{"order": "spins opposed in all of the V2–V4 pairs at 2.76 Å, all of the V4–V4 pairs at 3.02 Å, all of the V2–V4 pairs at 4.04 Å, all of the V4–V4 pairs at 4.23 Å and all of the V1–V1 pairs at 6.91 Å", "energy_meV_per_magnetic_atom": -13.0}, {"order": "spins opposed in all of the V2–V4 pairs at 2.76 Å, none of the V4–V4 pairs at 3.02 Å, all of the V2–V4 pairs at 4.04 Å, none of the V4–V4 pairs at 4.23 Å and none of the V1–V1 pairs at 6.91 Å", "energy_meV_per_magnetic_atom": 0}, {"order": "the ground state's order (spins opposed in 1/3 of the V2–V4 pairs at 2.76 Å, 1/3 of the V4–V4 pairs at 3.02 Å, all of the V2–V4 pairs at 4.04 Å, all of the V4–V4 pairs at 4.23 Å and all of the V1–V1 pairs at 6.91 Å)", "energy_meV_per_magnetic_atom": 13.9}]}, "structure": {"cell": {"a": 2.95, "c": 22.123}, "sites": [["V", "2c", 0, 0, 0.1568], ["V", "2c", 0, 0, 0.3417], ["V", "2d", "1/3", "2/3", 0.0552], ["V", "2d", "1/3", "2/3", 0.4466], ["Ge", "2d", "1/3", "2/3", 0.2488], ["C", "1a", 0, 0, 0], ["C", "2d", "1/3", "2/3", 0.8906], ["N", "1b", 0, 0, 0.5], ["N", "2d", "1/3", "2/3", 0.6086]], "relaxed_in": "r²SCAN", "starting_structure": "a calculated one from the Open Quantum Materials Database"}, "ground_state": {"method": "r²SCAN", "program": "dft", "energy_above_hull_meV_per_atom": 80}, "notes_on_the_results": {"notes": ["By their coarse meshes of k-points, the list's energies can be several meV off.", "Spins are opposed in 1/3 of the V2–V4 pairs at 2.88 Å and in 1/3 of the V4–V4 pairs at 2.91 Å. The pairs that N bridges at over 140° are V–N–V at 4.12 Å (177°) and 4.15 Å (180°), all opposed.", "This is the lowest state found from 15 collinear starts. The list's distances and energies, per magnetic atom, are from rougher runs with fewer k-points, on the structure relaxed from parallel spins. With the two compared states relaxed and with the full k-points, this state lies 18.1 meV per magnetic atom below the state that parallel spins led to. The order that is lowest in the list ends 0.6 meV per magnetic atom above this one. Some spins of a parallel start turned over by themselves, so there is no relaxed parallel state to compare with. The list leaves out further states, from +21 up. The atoms that count as magnetic here are half of the V.", "In its magnetic order, a distortion strains the crystal by up to 0.9% and shifts atoms by up to 0.02 Å, which is averaged out in the structure that is given. Before that averaging, V4 has 6 N (1 at 2.04, 3 at 2.09 and 2 at 2.10 Å)."]}}